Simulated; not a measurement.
{"material": "amorphous Mo₅₅Ni₁₇Ti₁₇Co₁₁", "nominal_atomic_percent": {"Co": 11.0, "Mo": 55.0, "Ni": 17.0, "Ti": 17.0}, "how_its_cells_were_made": "The learned potential PET-OMat-S 1.0 cooled 6 melts of about 100 atoms (starting temperature 1900 to 2300 K) at 16 to 46 K/ps, with its pressure corrected to DFT's, to 45% of their starting temperature, and then to 300 K in a few ps. VASP, in r²SCAN at one k-point, with collinear spin from a ferromagnetic start, then relaxed each glass's atoms and volume at 0 K. So fast a quench leaves more disorder than a real glass has, and the composition may really crystallise or unmix.", "cell": "Number 4 of 6. One cell's values scatter about the glass's.", "atoms_in_the_cell": {"Co": 12, "Mo": 56, "Ni": 17, "Ti": 17}, "structure": {"method": "A learned potential's quench, relaxed in r²SCAN by VASP.", "cubic_cell_side_angstrom": 11.386, "positions_angstrom": {"Co": [[6.42, 9.31, 2.89], [10.94, 5.52, 10.28], [8.92, 11.38, 8.46], [7.58, 5.94, 6.26], [0.36, 9.12, 4.9], [11.15, 3.9, 6.87], [10.37, 2.47, 4.94], [1.54, 5.74, 3.38], [7.61, 2.44, 5.2], [11.23, 11.08, 8.96], [4.42, 5.6, 10.92], [9.54, 1.2, 1.12]], "Mo": [[3.25, 6.23, 5.05], [9.14, 9.7, 4.2], [4.96, 1.89, 5.31], [3.17, 11.02, 0.06], [0.59, 8.48, 7.66], [8.26, 7.95, 2.11], [1.23, 3.84, 4.89], [7.83, 2.78, 0.52], [5.5, 9.34, 7.33], [6.66, 11.15, 4.84], [0.77, 6.17, 1.06], [10.38, 8.02, 0.14], [3.28, 1.85, 1.71], [8.61, 3.41, 2.92], [5.55, 1.21, 0.51], [9.44, 5.6, 1.01], [6.74, 2.54, 9.4], [7.93, 8.82, 11.15], [5.83, 7.34, 0.88], [0.13, 3.29, 9.27], [9.8, 8.95, 8.92], [2.33, 8.12, 3.6], [0.11, 1.86, 2.63], [8.96, 0.62, 6.06], [5.27, 6.83, 3.36], [5.68, 7.55, 9.63], [10.12, 5.95, 8.02], [1.06, 7.32, 9.79], [10.86, 3.47, 0.54], [11.03, 1.48, 7.33], [1.51, 5.42, 7.6], [3.18, 9.58, 8.86], [4.01, 11.23, 6.77], [6.65, 0.72, 7.39], [0.45, 0.71, 0.19], [4.77, 4.74, 8.74], [6.3, 2.04, 2.98], [4.07, 9.14, 1.93], [9.71, 1.63, 9.99], [0.39, 6.49, 5.5], [3.77, 4.09, 3.48], [3.72, 4.08, 6.34], [6.41, 3.64, 6.91], [4.42, 2.86, 10.5], [4.48, 0.02, 3.05], [2.64, 8.54, 6.31], [3.43, 7.0, 8.44], [2.55, 1.74, 4.11], [8.79, 6.31, 3.87], [5.21, 4.13, 1.49], [3.33, 6.24, 1.81], [9.69, 7.76, 6.14], [10.49, 10.33, 1.99], [0.89, 9.81, 10.6], [10.82, 4.7, 3.12], [8.97, 0.9, 3.48]], "Ni": [[7.14, 9.92, 9.03], [2.56, 3.29, 8.76], [4.51, 2.15, 7.94], [8.04, 9.77, 6.75], [9.02, 4.13, 10.01], [7.18, 5.42, 2.06], [2.46, 10.62, 4.83], [7.52, 0.31, 10.59], [7.45, 5.19, 8.51], [8.73, 6.63, 10.08], [1.45, 8.57, 1.22], [1.99, 2.52, 11.06], [1.4, 10.88, 7.07], [10.45, 10.23, 6.7], [1.73, 3.85, 1.89], [5.03, 0.25, 9.4], [9.69, 10.62, 10.92]], "Ti": [[2.38, 0.79, 9.15], [5.54, 9.9, 11.04], [9.27, 4.55, 5.53], [10.99, 7.69, 2.98], [4.6, 9.16, 4.77], [5.39, 6.58, 6.58], [7.56, 10.99, 1.68], [2.14, 1.93, 6.64], [1.69, 10.77, 2.45], [2.17, 4.93, 10.65], [8.85, 2.97, 7.76], [7.7, 7.61, 8.01], [0.1, 0.15, 4.73], [3.32, 7.95, 11.08], [7.08, 8.17, 5.03], [6.83, 5.1, 10.85], [6.31, 4.62, 4.42]]}}, "density": {"method": "The volume that VASP's r²SCAN gave after the learned potential's quench.", "known_error": "Against 31 measured amorphous metals it was 3% high on average, and its root-mean-square error in a change was 9%.", "g_per_cm3": 8.88}}